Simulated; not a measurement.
{"formula": "Co2Nb2O7", "space_group": "C2/m", "property": "phonon spectrum", "method": {"name": "harmonic phonons by finite displacements in r²SCAN+U", "program": "Our DFT code for the forces and phonopy 4.13 for the interpolation, with our own scripts for the force constants and sums", "known_error": "In our tests of r²SCAN, 11 of 136 crystals with a measured structure had an imaginary mode, and in 7 crystals whose lowest mode was at 20i to 73i cm⁻¹, VASP's lay within 9 cm⁻¹ of it."}, "notes": ["The force constants are from frozen waves at 6 distinct wavevectors, on a superlattice that is at least 10 Å across.", "The LO–TO splitting is from Born charges and ε∞ found by perturbation theory in our DFT code with PBEsol+U, on the crystal as relaxed in PBEsol+U, with a U of 3.32 eV on Co, so the longitudinal modes and the highest frequency are less sure than the rest.", "The optical frequencies at Γ are without the shift of the longitudinal modes.", "The zone's boundary is listed only where a wave doubles the cell.", "The dispersion's lines are in the reciprocal axes of the conventional cell, and run from Γ up to the wave that doubles the primitive cell. A point with * is interpolated, which is least sure for the lowest branches, and can make a real mode imaginary. At ζ = 0 the longitudinal modes have their shift for that direction.", "A negative frequency is an imaginary one.", "Wavevectors q are in the reciprocal axes of the conventional cell. After ≡ comes the shortest equivalent one.", "The remaining notes are on the crystal's structure and ground state.", "In our tests on oxides, the gap in r²SCAN with a U missed measured ones by 0.5 eV on average, and was about as often too wide as too narrow.", "r²SCAN+U can choose the wrong magnetic order, or give one to a crystal that really has none."], "caution": "Some of these results are doubtful; see the notes after them.", "structure": {"cell": {"a": 6.656, "b": 8.522, "c": 5.285, "beta": 101.14}, "sites": [["Co", "4g", 0, 0.3108, 0], ["Nb", "4i", 0.2558, 0, 0.3997], ["O", "2c", 0, 0, 0.5], ["O", "4i", 0.4404, 0, 0.7295], ["O", "8j", 0.227, 0.1825, 0.2118]], "relaxed_in": "r²SCAN+U (U = 2.3 eV on Co)", "starting_structure": "a guess, made by putting other elements into a known structure and scaling its cell"}, "values": {"has_imaginary_modes": true, "most_imaginary_frequency_cm-1": -110, "most_imaginary_at": "q = (0, 0, 1/2)", "highest_frequency_cm-1": 982, "optical_frequencies_at_gamma_cm-1": [-90, -43, 16, 107, 126, 168, 170, 170, 176, 229, 230, 242, 255, 257, 308, 315, 318, 323, 349, 357, 391, 428, 465, 580, 668, 695, 701, 782, 851, 909], "highest_longitudinal_frequency_at_gamma_cm-1": 981, "frequencies_at_zone_boundary_cm-1": {"q = (0, 0, 1/2)": [-110, 40, 44, 46, 73, 131, 147, 154, 158, 179, 183, 204, 209, 218, 229, 256, 272, 274, 313, 330, 334, 359, 372, 401, 428, 441, 604, 647, 720, 765, 823, 855, 918], "q = (1, 0, 1/2) ≡ (0, 1, 1/2)": [-87, 69, 72, 84, 100, 105, 109, 138, 150, 150, 156, 231, 232, 248, 249, 291, 292, 300, 309, 314, 325, 345, 380, 398, 417, 443, 612, 656, 695, 714, 835, 861, 914], "q = (1/2, 1/2, 0)": [-79, -11, 14, 63, 86, 113, 120, 144, 168, 170, 190, 208, 217, 239, 260, 277, 283, 292, 300, 312, 342, 349, 366, 383, 418, 463, 636, 665, 693, 762, 820, 840, 968], "q = (1, 0, 0) ≡ (0, 1, 0)": [-78, -42, 84, 86, 99, 113, 127, 154, 175, 176, 187, 197, 210, 212, 255, 266, 281, 290, 317, 319, 347, 350, 352, 377, 438, 438, 584, 689, 693, 739, 843, 860, 919], "q = (1/2, 1/2, 1/2)": [-77, -74, 54, 71, 101, 123, 130, 149, 162, 184, 189, 224, 229, 238, 240, 276, 280, 289, 291, 317, 351, 354, 374, 405, 421, 435, 595, 672, 703, 783, 784, 852, 947]}, "dispersion_cm-1": {"(ζ, 0, 0)": {"ζ = 0": [-90, 0, 0, 0, 16, 67, 107, 130, 168, 170, 176, 228, 230, 242, 247, 255, 257, 315, 318, 323, 349, 356, 384, 391, 428, 465, 668, 670, 701, 729, 782, 851, 975], "ζ = 1/2*": [-94, -30, 48, 87, 95, 96, 112, 129, 160, 165, 184, 218, 235, 244, 268, 274, 275, 302, 303, 311, 327, 356, 381, 391, 422, 451, 634, 677, 698, 742, 822, 840, 970], "ζ = 1": [-78, -42, 84, 86, 99, 113, 127, 154, 175, 176, 187, 197, 210, 212, 255, 266, 281, 290, 317, 319, 347, 350, 352, 377, 438, 438, 584, 689, 693, 739, 843, 860, 919]}, "(0, ζ, 0)": {"ζ = 0": [-90, -43, 0, 0, 0, 45, 107, 126, 168, 170, 170, 185, 229, 230, 242, 257, 257, 308, 315, 323, 327, 349, 357, 391, 428, 482, 580, 668, 695, 782, 851, 853, 909], "ζ = 1/2*": [-68, -55, 48, 65, 83, 97, 113, 131, 167, 178, 191, 196, 212, 215, 250, 257, 270, 293, 313, 321, 334, 353, 354, 386, 431, 463, 582, 678, 692, 762, 846, 858, 915], "ζ = 1": [-78, -42, 84, 86, 99, 113, 127, 154, 175, 176, 187, 197, 210, 212, 255, 266, 281, 290, 317, 319, 347, 350, 352, 377, 438, 438, 584, 689, 693, 739, 843, 860, 919]}, "(0, 0, ζ)": {"ζ = 0": [-90, 0, 0, 0, 16, 50, 107, 146, 168, 170, 176, 182, 230, 233, 242, 255, 257, 315, 318, 323, 323, 349, 363, 391, 428, 465, 604, 668, 701, 782, 829, 851, 910], "ζ = 1/4*": [-103, 29, 38, 55, 58, 89, 120, 147, 162, 173, 187, 193, 214, 225, 233, 263, 275, 293, 296, 331, 337, 354, 367, 394, 428, 455, 603, 658, 709, 775, 825, 853, 914], "ζ = 1/2": [-110, 40, 44, 46, 73, 131, 147, 154, 158, 179, 183, 204, 209, 218, 229, 256, 272, 274, 313, 330, 334, 359, 372, 401, 428, 441, 604, 647, 720, 765, 823, 855, 918]}}, "density_of_states": {"bin_width_cm-1": 50, "percent_of_modes": [2, 8, 8, 10, 9, 12, 9, 8, 5, 1, 0, 1, 2, 4, 3, 2, 4, 2, 2, 1], "percent_imaginary": 5.5}, "mean_frequency_cm-1": null, "zero_point_energy_meV_per_atom": null, "vibrational_entropy_J_per_K_mol_atoms": null, "isochoric_heat_capacity_J_per_K_mol_atoms": null}, "ground_state": {"method": "r²SCAN+U", "program": "our DFT code", "energy_above_hull_meV_per_atom": 84, "magnetic_order": "antiferromagnetic"}, "notes_on_the_results": {"notes": ["There are imaginary modes at 6 of the 6 wavevectors that were calculated. The lowest calculated mode is 110i cm⁻¹ at q = (0, 0, 1/2). It has 46% of its kinetic energy on Co, 35% on O and 19% on Nb. So the crystal would distort at 0 K, unless zero-point motion prevents it. Heat can make such a structure stable, which harmonic phonons can't show.", "The sums over the modes don't count as values, since they need every mode to be real. With every imaginary mode, which is 5.5% of all, taken as a real one of the same size, the sums over the zone give a mean frequency of 342 cm⁻¹, a zero-point energy of 63.5 meV per atom, and at 298 K an entropy of 23.4 and a heat capacity of 19.4 J/(K·mol of atoms). The lowest gap in the spectrum runs from 405 to 415 cm⁻¹.", "The forces are those of its calculated antiferromagnetic order at 0 K."]}, "run_times": {"this_property": ["Our DFT code, r²SCAN+U single point, 90 runs (spin-polarised): from 15 s (22 atoms, 64 k-points) to 89 s (44 atoms, 32 k-points) on 16 vCPUs, summing to 62 min.", "Our DFT code, PBEsol+U single point, 4 runs (22 atoms, spin-polarised): from 7 s (20 k-points, light settings) to 10 s (36 k-points) on 4 vCPUs (AMD EPYC), summing to 35 s.", "Our DFT code, PBEsol+U single point (22 atoms, 126 k-points, spin-polarised): 22 s on 16 vCPUs (AMD EPYC).", "Our DFT code, PBEsol+U search for the lowest filling of the orbitals, 2 runs (22 atoms, 12 k-points, spin-polarised, light settings): 10 to 79 s each on 4 vCPUs (AMD EPYC).", "Our DFT code, PBEsol+U relaxation (22 atoms, 36 k-points, spin-polarised, 7 steps): 13 s on 16 vCPUs (AMD EPYC).", "Our DFT code, PBEsol+U single point with band energies, 2 runs (22 atoms, 126 k-points, spin-polarised): 9 s (bands at 20 k-points) and 28 s (bands at 99 k-points) on 16 vCPUs (AMD EPYC).", "Our DFT code, PBEsol+U DFPT permittivity and Born charges with their ground state (22 atoms, 48 k-points, 192-point k-mesh for the field's response in a reduced basis, spin-polarised): 3.3 min on 16 vCPUs (AMD EPYC).", "phonopy, phonon spectrum and thermal properties from given force constants (11 atoms): 3 s on 4 vCPUs (AMD EPYC).", "phonopy, phonon density of states from given force constants (11 atoms): 2 s on 4 vCPUs (AMD EPYC).", "phonopy, phonon dispersion from given force constants (11 atoms): 2 s on 4 vCPUs (AMD EPYC).", "Together these used 18 vCPU-hours."]}}